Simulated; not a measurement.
{"formula": "Ti5Sb3S", "space_group": "P6_3/mcm", "property": "optical response and colour of a metal", "method": {"name": "r²SCAN", "program": "dft", "known_error": "In our tests on 21 metals, its reflectance near 633 nm missed the measured one by 4 percentage points in the median, but by 19 to 28 in copper, TiN and AuAl₂, and in an earlier test by 38 in VN."}, "notes": ["The spectrum is that of independent particles, without local fields or spin–orbit coupling. The free electrons' damping isn't calculated, but taken as 0.1 eV. The transitions between bands are smeared by 0.1 eV, and their lifetimes, which would smooth peaks and dips, are left out.", "A reflectance is a flat surface's at normal incidence, and the colour is that of its mirror reflection in daylight. They and ε are means over polarisations. The film is free-standing and has that mean ε, and the sunlight is AM1.5G. The sphere is far smaller than the wavelength, and a value for a range is a mean over photon energy.", "The lowest plasmon is taken as the first energy at which ε₁ rises through zero with an ε₂ under 2, or under 5 if that zero is sharp. The strongest peak of energy loss can lie far higher. Over 8 eV ε₁ often grazes zero, so the plasmon can be many eV wide, and another zero could have counted. Its energy hasn't been tested against measurement."], "structure": {"cell": {"a": 7.985, "c": 5.814}, "sites": [["Ti", "4d", "1/3", "2/3", 0], ["Ti", "6g", 0.2454, 0, 0.25], ["Sb", "6g", 0.5988, 0, 0.25], ["S", "2b", 0, 0, 0]], "relaxed_in": "r²SCAN", "starting_structure": "a guess, made by putting other elements into another crystal's structure, and relaxing or resizing it with learned potentials"}, "values": {"unscreened_plasma_energy_of_free_electrons_eV": 2.49, "least_unscreened_plasma_energy_over_polarisations_eV": 2.11, "polarisation_of_plasmon_and_onset": "along c", "lowest_plasmon_eV": 18.52, "interband_onset_eV": null, "reflectance_percent": {"450 nm": 43, "550 nm": 47, "633 nm": 51, "650 nm": 51}, "permittivity_at_633_nm": {"ε1": 0.46, "ε2": 18}, "interband_ε2": {"0.5 eV": 68, "0.75 eV": 53, "1 eV": 44, "1.25 eV": 28, "1.5 eV": 22, "2 eV": 17, "3 eV": 13, "5 eV": 10}, "colour_CIELAB": {"L*": 75, "a*": 1, "b*": 4, "C*": 4}, "sunlight_absorbed_by_an_opaque_piece_percent": 45, "daylight_through_a_10_nm_film_percent": 29, "width_of_hyperbolic_range_eV": 0.0, "absorption_of_a_small_sphere_in_water_um2_per_um3": {"400 to 700 nm": 16, "700 to 1350 nm": 5.6}, "mean_interband_ε2_from_800_to_2500_nm": 42}, "ground_state": {"method": "r²SCAN", "program": "dft", "energy_above_hull_meV_per_atom": 49, "magnetic_order": "none"}, "notes_on_the_results": {"notes": ["The free electrons' plasma energy is 2.49 eV (2.1 across c and 3.1 along c). The plasmon is given for light polarised along c, where the crystal conducts best. That polarisation's ε₁ first rises through zero at 1.39 eV, but with an ε₂ of 23 that is too damped to count as a plasmon. The lowest zero that is sharp, or has little loss, is the plasmon at 18.52 eV.", "Up to 8 eV, the mean ε₂ of the transitions between bands has a local peak of 14 at 3.8 eV. For light polarised along c, the ε₂ of the transitions between bands is already over 1 at 0.3 eV, the lowest energy that is looked at, so no onset is given. A clear window, in which it stays under 1 just above the plasmon, is looked for only where the plasmon lies under 5 eV.", "At 633 nm, depending on the polarisation, it reflects 49% across c and 54% along c, a contrast of 5 points.", "The absorption of a small sphere of it in water has no strong, clear peak between 0.5 and 5 eV, but rises to 46 μm² per μm³ by 5 eV. The sphere's plasmon needs ε₁ near −3.5 and a small ε₂.", "From 4.31 eV to 5.13 eV, ε₁ is negative for one polarisation and positive for another, and that is the widest of several such stretches. But to count as hyperbolic it has to be larger in size than ε₂ in both, and no such range is 0.05 eV wide. Within that stretch it comes nearest at 4.96 eV, where ε is 1.2 + 11i across c and −1.6 + 8.8i along c."]}, "run_times": {"this_property": ["r²SCAN single point with independent-particle optics (18 atoms, 288 k-points, 257 bands, k·p interpolation between the k-points): 4.5 min on 4 vCPUs (Intel Xeon)."]}}